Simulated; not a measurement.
{"formula": "Li3Sc3TcO8", "space_group": "R-3m", "property": "effective masses", "method": {"name": "r²SCAN without spin–orbit coupling or phonons, as the bare bands' conductivity masses, averaged over each edge's carriers at 300 K", "program": "The DFT code and BoltzTraP2 26.3.1", "known_error": "We have no test on magnets or on bands as narrow as its holes', whose masses depend strongly on the functional, and whose real carriers often hop as small polarons."}, "notes": ["A carrier's mass is the harmonic mean over directions.", "The distance to the next band is the least at one k-point, among the states within 0.1 eV of the edge.", "The masses are averaged over magnetic domains.", "The moments are held in their order, which a real crystal may have lost at 300 K. Another order, even of nearly the same energy, can halve or double a heavy mass.", "The remaining notes are on the crystal's structure and ground state.", "r²SCAN can choose the wrong magnetic order, or give one to a crystal that really has none."], "caution": "Some of these results are doubtful; see the notes after them.", "structure": {"cell": {"a": 6.189, "c": 14.606}, "sites": [["Li", "9d", 0.5, 0, 0.5], ["Sc", "9e", 0.5, 0, 0], ["Tc", "3a", 0, 0, 0], ["O", "6c", 0, 0, 0.258], ["O", "18h", 0.1594, 0.8406, 0.0744]], "relaxed_in": "r²SCAN", "starting_structure": "a calculated one from the Alexandria database"}, "values": {"electron_mass_mₑ": 2.3, "electron_masses_by_direction_mₑ": {"in the ab plane": 1.9, "along c": 3.5}, "electron_density_of_states_mass_mₑ": 3.7, "effective_density_of_conduction_states_at_300_K_per_cm3": 1.8e+20, "distance_to_the_next_conduction_band_of_its_spin_eV": 0.1, "hole_mass_mₑ": 3.2, "hole_masses_by_direction_mₑ": {"in the ab plane": 2.6, "along c": 5.9}, "hole_density_of_states_mass_mₑ": 4.5, "effective_density_of_valence_states_at_300_K_per_cm3": 2.4e+20, "distance_to_the_next_valence_band_of_its_spin_eV": 0.12}, "ground_state": {"method": "r²SCAN", "program": "dft", "energy_above_hull_meV_per_atom": 76, "magnetic_order": "antiferromagnetic"}, "notes_on_the_results": {"notes": ["The gap of these bands, 1.93 eV, is well under HSE06's, 3.29, so their edges may be other states than the real ones, or have other shapes.", "The magnetic cell is twice as large as the crystal's primitive cell. That folds the bands, so the next band can be the same one, brought from another wavevector.", "The remaining notes are on the crystal's structure and ground state.", "Without a U, the gap in r²SCAN of a compound with moments on an open d shell can be several times too narrow."]}, "run_times": {"this_property": ["r²SCAN single point with band energies, 5 runs (30 atoms, 108 k-points, spin-polarised): from 41 s (bands at 55 k-points) to 2.5 min (bands at 320 k-points) on 16 vCPUs (Intel Xeon), summing to 6.8 min.", "BoltzTraP2, band interpolation and Boltzmann transport (30 atoms, 12 bands, 451 irreducible k-points): 6 s on 4 vCPUs (AMD EPYC).", "Together these used 1.8 vCPU-hours."]}}